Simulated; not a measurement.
{"formula": "BPO4", "space_group": "P3_121", "property": "elastic stiffness", "method": {"name": "r²SCAN, from the stresses under strains of about 1% with the atoms relaxed, at 0 K", "program": "dft", "known_error": "In our tests of r²SCAN on semiconductors and insulators without moments, the bulk modulus was typically 6% from the measured one (167 crystals), and the shear modulus 4%, mostly too high (57)."}, "notes": ["The constants are the independent ones, in Voigt's notation, with x along a and y in the plane of a and b.", "The first three moduli are a polycrystal's, as Hill's means of Reuss's and Voigt's bounds, and they give the sound speeds and the Debye temperature. The hydrostatic bulk modulus is a single crystal's, in the limit of zero pressure. The minimum conductivity is Cahill's estimate of what vibrations alone would carry in the same solid fully disordered, at high temperature, and isn't the crystal's.", "An elastically stable crystal can still have unstable vibrations.", "The remaining notes are on the crystal's structure and ground state.", "A real form can lie above another if it is made at high pressure or temperature. DFT can also misrank two forms, as r²SCAN puts rutile above anatase, and hcp Co above bcc.", "The gap in r²SCAN is typically 20 to 30% too narrow, by our tests."], "caution": "The crystal's structure or ground state is in some doubt; see the notes after the results.", "structure": {"cell": {"a": 4.477, "c": 9.943}, "sites": [["B", "3a", 0.4661, 0, "1/3"], ["P", "3b", 0.4654, 0, "5/6"], ["O", "6c", 0.1232, 0.7183, 0.7764], ["O", "6c", 0.1358, 0.7293, 0.2812]], "relaxed_in": "r²SCAN", "starting_structure": "a measured one from the Crystallography Open Database"}, "values": {"bulk_modulus_GPa": 95.5, "shear_modulus_GPa": 88.7, "young_modulus_GPa": 203, "poisson_ratio": 0.15, "elastically_stable": true, "elastic_constants_GPa": {"C11": 178, "C12": 38.3, "C13": 49.1, "C33": 243, "C44": 118, "C14": 11.7}, "density_g_per_cm3": 3.05, "hydrostatic_bulk_modulus_GPa": 94.2, "bulk_modulus_bounds_GPa": [94.2, 96.8], "shear_modulus_bounds_GPa": [85.3, 92.1], "universal_anisotropy_index": 0.42, "bulk_over_shear_modulus": 1.08, "young_moduli_along_x_y_z_GPa": [161, 161, 221], "linear_compressibilities_along_x_y_z_per_TPa": [4.07, 4.07, 2.47], "longitudinal_sound_speed_km_per_s": 8.37, "transverse_sound_speed_km_per_s": 5.39, "mean_sound_speed_km_per_s": 5.92, "debye_temperature_K": 829, "minimum_lattice_thermal_conductivity_W_per_m_K": 2.4}, "measured": ["Measured on BPO4 (I-4): bulk modulus 56 GPa (powder, high-pressure X-ray diffraction).", "Measured: density 3.069 g/cm³ (quartz type, X-ray density)."], "ground_state": {"method": "r²SCAN", "program": "dft", "energy_above_hull_meV_per_atom": 27, "magnetic_order": "none"}, "notes_on_the_results": {"notes": ["The remaining notes are on the crystal's structure and ground state.", "The crystal lies 27 meV per atom above another structure of this formula, a measured one (COD 1010299) in space group I-4."]}, "run_times": {"this_property": ["r²SCAN relaxation in a fixed cell for the elastic constants, 5 runs (18 atoms, 144 k-points): from 7 s (3 steps) to 21 s (6 steps) on 16 vCPUs (AMD EPYC), summing to 75 s."]}}